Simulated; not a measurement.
{"formula": "La2ZrPt4Ge3", "space_group": "P-4m2", "property": "plasma frequency and Fermi velocity", "method": {"name": "r²SCAN", "program": "The DFT code and BoltzTraP2 26.3.1", "known_error": "In our tests on 28 metals, its plasma frequencies missed the measured ones by 13% in the median and were mostly too high, most of all in the magnets Fe and FeSn, at 1.7 and 2.6 times the measured."}, "notes": ["BoltzTraP2 interpolated the bands from 252 irreducible k-points. The sums over the Fermi surface are at 300 K, without spin–orbit coupling. The plasma frequency is Drude's, unscreened. All electrons are taken to have one mean free path λ, which isn't calculated. Correlations that make electrons heavier are left out."], "values": {"plasma_frequency_eV": 3.0, "rms_fermi_velocity_1e5_m_per_s": 3.51, "resistivity_times_mean_free_path_1e-16_ohm_m2": 21.3, "lowest_plasma_frequency_eV": 2.33, "highest_plasma_frequency_eV": 3.28, "resistivity_times_mean_free_path_along_best_axis_1e-16_ohm_m2": 18.2, "resistivity_times_mean_free_path_along_worst_axis_1e-16_ohm_m2": 32.4}, "structure": {"cell": {"a": 4.368, "c": 10.617}, "sites": [["La", "2g", 0, 0.5, 0.2651], ["Zr", "1a", 0, 0, 0], ["Pt", "1c", 0.5, 0.5, 0.5], ["Pt", "1d", 0, 0, 0.5], ["Pt", "2g", 0, 0.5, 0.8571], ["Ge", "1b", 0.5, 0.5, 0], ["Ge", "2g", 0, 0.5, 0.6254]], "relaxed_in": "r²SCAN", "starting_structure": "a calculated one from the Alexandria database"}, "ground_state": {"method": "r²SCAN", "program": "dft", "energy_above_hull_meV_per_atom": 99, "magnetic_order": "none"}, "notes_on_the_results": {"notes": ["The plasma frequency is 3.28 eV in the ab plane and 2.33 along c, with a root mean square of 3.00. On their own k-mesh, these sums have 0.56 states per eV and atom at the Fermi level.", "The resistivity times λ is 18.2 × 10⁻¹⁶ Ω m² in the ab plane and 32.4 along c, with a harmonic mean of 21.3."]}, "run_times": {"this_property": ["r²SCAN single point with band energies (10 atoms, 256 k-points, bands at 50 k-points): 45 s on 4 vCPUs (Intel Xeon).", "r²SCAN single point with band energies, 4 runs (10 atoms, 256 k-points): from 20 s (bands at 105 k-points) to 28 s (bands at 320 k-points) on 16 vCPUs, summing to 98 s.", "BoltzTraP2, band interpolation and Boltzmann transport, 3 runs (10 atoms, 7 bands): from 3 s (50 irreducible k-points) to 4 s (252 irreducible k-points) on 4 vCPUs (AMD EPYC), summing to 10 s.", "Together these used 30 vCPU-minutes."]}}